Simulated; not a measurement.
{"formula": "Hf3ZrNi2", "space_group": "Cmcm", "property": "Bader charges", "method": {"name": "r²SCAN, with Bader's analysis of the density", "program": "our DFT code", "known_error": "In our tests on over 100 crystals, our DFT code's and VASP's mean charges of an element differed by 0.01 e in the median, and by about 0.3 e at most, in perchlorates, where our DFT code's match a calculation with all the electrons."}, "notes": ["A Bader charge is not an oxidation state: in a salt it's usually smaller, and in an alloy it also counts how the atoms share the space.", "Our own script averages the atoms' charges, and gives any maximum of the density on a bond between two like atoms of a non-metal or metalloid to those atoms.", "Electrons between the atoms, as in an electride, count as an atom's unless the density has a maximum there.", "The values leave out spin–orbit coupling."], "values": {"mean_charges_e": {"Hf": 0.76, "Zr": 0.78, "Ni": -1.53}, "mean_basin_volumes_Å3": {"Hf": 18.0, "Zr": 17.6, "Ni": 17.8}}, "structure": {"cell": {"a": 9.265, "b": 8.878, "c": 5.21}, "sites": [["Hf", "4c", 0, 0.0856, 0.25], ["Hf", "8g", 0.1623, 0.7499, 0.25], ["Zr", "4c", 0, 0.4184, 0.25], ["Ni", "8e", 0.2453, 0, 0]], "relaxed_in": "r²SCAN", "starting_structure": "a calculated one from the Alexandria database"}, "ground_state": {"method": "r²SCAN", "program": "our DFT code", "energy_above_hull_meV_per_atom": 24, "magnetic_order": "none"}, "run_times": {"this_property": ["Our DFT code, r²SCAN single point with Bader charges (12 atoms, 448 k-points): 95 s on 16 vCPUs (Intel Xeon)."]}}